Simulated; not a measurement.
{"formula": "Sr4RhTaO8", "space_group": "Cmmm", "property": "point defect", "of": {"defect": "interstitial O"}, "method": {"name": "HSE06 supercell at one k-point, with the atoms held where r²SCAN left them after a search in PBEsol, and corrected for its size", "program": "VASP 6.6.1, with our DFT code for the band gap and the permittivities, and pydefect 0.10.1 for the correction"}, "notes": ["Charges from 0 to −2 were calculated, in a supercell of 84 atoms whose images lie 11.1 Å apart. There, at one mean-value k-point, away from Γ, VASP relaxed nine defect structures with PBEsol, and then, with r²SCAN, the best at each charge that the defect held. A relaxation stops, often at its first step in the second functional, once it is predicted to gain under 4 meV more in the first or 8 meV in the second, and that gain is counted. One that runs out of steps may have up to 50 meV left. The size correction (after Kumagai and Oba) uses a static permittivity of 13 to 21 by axis.", "VASP then ran HSE06 on four of the defect's structures and on the perfect cell, with the atoms held. Those are the states that were stable in r²SCAN or might become so, and the hybrid hasn't tested any other charge. The valence-band top is the perfect cell's highest level, moved by r²SCAN's step from its k-point to the true top, and the gap of 3.5 eV is HSE06's by our DFT code. These values leave out spin–orbit coupling, which hardly changes the ground state's gap.", "Only its likeliest places were calculated, so a lower one may have been missed. Only the nearest neighbours are listed, so longer bonds may be left out.", "In such a compound of Rh and Ta, HSE06's gap may be too wide as well as too narrow, and the levels' depths err with it.", "The remaining notes are on the crystal's structure and ground state.", "In our tests on compounds of Rh, Ir, Pd, Pt or Au with oxygen or a halogen, the gap in r²SCAN was typically 30 to 50% narrower than HSE06's, which may itself be too wide."], "caution": "Some of these results are doubtful; see the notes after them.", "structure": {"cell": {"a": 5.574, "b": 12.697, "c": 5.568}, "sites": [["Sr", "4i", 0, 0.3524, 0], ["Sr", "4j", 0, 0.1453, 0.5], ["Rh", "2a", 0, 0, 0], ["Ta", "2c", 0.5, 0, 0.5], ["O", "4i", 0, 0.1642, 0], ["O", "4j", 0, 0.34, 0.5], ["O", "8o", 0.2529, 0, 0.2539]], "relaxed_in": "r²SCAN", "starting_structure": "a guess, made by putting other elements into another crystal's structure, and relaxing or resizing it with learned potentials"}, "values": {"host_band_gap_eV": 3.5, "stable_charges": [0, -2], "further_charges_may_be_stable": true, "transition_levels": [{"charges": "0/-2", "above_valence_band_eV": 1.71, "below_conduction_band_eV": 1.79}]}, "ground_state": {"method": "r²SCAN", "program": "our DFT code", "energy_above_hull_meV_per_atom": 0, "magnetic_order": "none"}, "notes_on_the_results": {"notes": ["As the Fermi level rises through the gap, the defect's charge goes from 0 to −2. (0/−2) lies 1.71 eV above the valence-band top and 1.79 eV below the conduction-band bottom. It takes more than one electron at once (negative U), and there the charge −1 lies 0.28 eV higher. No positive state was found to be stable in the gap.", "Counting from the valence-band top, the study from r²SCAN's energies, in the same gap, has (0/−2) at 1.59 eV.", "At a charge of −2, it has 4 Sr at 2.26 to 2.30 Å and 2 O at 2.71 Å. At a charge of 0, it has 1 O at 1.50 Å.", "At a charge of 0, HSE06 leaves a force of 1.2 eV/Å, net of any in the perfect cell, on an atom, so that state might gain up to some tenths of an eV by relaxing.", "No run was made at a positive charge, since the search stops where PBEsol shows no level of the defect's own for more holes, so such a state isn't ruled out."], "on_the_method": {"known_error": "This sort of defect wasn't checked systematically, but donors' levels deeper than 0.1 eV were 0.3 eV from measured ones on average, and anion vacancies' 0.5 eV."}}, "run_times": {"this_property": ["Our DFT code, r²SCAN single point (14 atoms, 48 k-points): 13 s on 4 vCPUs (Intel Xeon).", "Our DFT code, HSE06 single point with band energies (14 atoms, 48 k-points, bands at 3 k-points): 2.2 min on 16 vCPUs (Intel Xeon).", "Our DFT code, r²SCAN single point with band energies (14 atoms, 162 k-points, bands at 4 k-points): 22 s on 4 vCPUs (Intel Xeon).", "Our DFT code, r²SCAN DFPT Γ-point phonons, permittivity and Born charges with their ground state (14 atoms, 96 k-points, further k-points of its own for the field's response): 52 s on 16 vCPUs (AMD EPYC).", "pydefect, finite-size charge corrections, 16 runs: 2 to 5 s each on 4 vCPUs (Intel Xeon), summing to 53 s.", "Its runs, timed or not, include those on the perfect crystal, and the semilocal search for the defect's structures."]}}